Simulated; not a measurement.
{"formula": "TlYSn2Cl8", "space_group": "P-1", "property": "orbital make-up of the electronic states", "method": {"name": "r²SCAN+rVV10, with Löwdin's projections of the states", "program": "our DFT code", "known_error": "In our tests on 61 crystals, our DFT code and VASP agreed within 0.05 eV on a centre and 1 point on a share nine times in ten, but another choice of orbitals often changes a share by 10 to 60% of itself, and typically moves a centre by 0.1 eV, or by 0.3 for an early metal's d and 0.7 for a metal's p."}, "notes": ["Our DFT code projects the states on free atoms' orbitals, made orthogonal by Löwdin's method, and our own script averages over energy, so counts and shares are approximate.", "A shell's centre is the mean energy of the middle 80% of its filled states, over all its element's atoms, and its marks are the means around their 10% and 90% points. Its count includes its share of the bonds, so a formally empty shell has one too.", "Energies are from the valence-band top, and states are counted down to −17 eV. A shell may have gaps between its marks, so its centre is a mean and needn't be a level. Weight in a distant band can pull a mark far out, and the centre too.", "The shares of the highest filled and the lowest empty state are means over any states that are degenerate with them. Those within 0.3 eV can differ, since a flatter band nearby can outweigh that state.", "The rest of the states lies in shells that aren't named, such as most elements' outer s, or in no orbital, as between the atoms. Most metals' empty p shells aren't projected on, so their neighbours' counts and shares take in part of that weight.", "The d shell of Y is wide enough to take in part of the neighbours' states, so its weight in the filled states can be too high.", "These states are calculated without spin–orbit coupling, which would split Sn 5p and Tl 6p.", "The remaining notes are on the crystal's structure and ground state.", "The gap of a halide in r²SCAN+rVV10 is typically 25 to 35% too narrow, by our tests."], "caution": "The crystal's structure or ground state is in some doubt; see the notes after the results.", "structure": {"cell": {"a": 5.999, "b": 6.574, "c": 9.14, "alpha": 83.9, "beta": 87.56, "gamma": 90.7}, "sites": [["Tl", "1a", 0, 0, 0], ["Y", "1b", 0, 0, 0.5], ["Sn", "2i", 0.5323, 0.5126, 0.2444], ["Cl", "2i", 0.2259, 0.8386, 0.2915], ["Cl", "2i", 0.2549, 0.3383, 0.4616], ["Cl", "2i", 0.2643, 0.865, 0.7146], ["Cl", "2i", 0.2489, 0.397, 0.0724]], "relaxed_in": "r²SCAN+rVV10", "starting_structure": "a calculated one from the Alexandria database"}, "values": {"filled_shells": {"Tl 6s": {"electrons_per_atom": 2.0, "centre_eV": -3.25, "lower_mark_eV": -4.7, "upper_mark_eV": -0.7}, "Tl 6p": {"electrons_per_atom": 0.7, "centre_eV": null, "lower_mark_eV": null, "upper_mark_eV": -1.7}, "Y 4d": {"electrons_per_atom": 1.6, "centre_eV": null, "lower_mark_eV": null, "upper_mark_eV": -1.4}, "Sn 5s": {"electrons_per_atom": 1.9, "centre_eV": -4.35, "lower_mark_eV": -7.6, "upper_mark_eV": -0.3}, "Sn 5p": {"electrons_per_atom": 1.4, "centre_eV": null, "lower_mark_eV": null, "upper_mark_eV": -1.0}, "Cl 3p": {"electrons_per_atom": 5.4, "centre_eV": -2.35, "lower_mark_eV": -4.0, "upper_mark_eV": -1.1}}, "shares_within_0.3_eV_of_the_valence_band_top_percent": {"Cl 3p": 57, "Sn 5s": 27, "Sn 5p": 9, "Tl 6s": 4, "Y 4d": 1, "the rest": 2}, "shares_within_0.3_eV_of_the_conduction_band_bottom_percent": {"Sn 5p": 48, "Y 4d": 19, "Tl 6p": 13, "Cl 3p": 7, "Sn 5s": 1, "the rest": 10}, "shares_of_the_highest_filled_state_percent": {"Cl 3p": 59, "Sn 5s": 29, "Sn 5p": 8, "Tl 6s": 3, "the rest": 1}, "shares_of_the_lowest_empty_state_percent": {"Sn 5p": 49, "Y 4d": 18, "Tl 6p": 14, "Cl 3p": 7, "Sn 5s": 1, "the rest": 11}}, "ground_state": {"method": "r²SCAN+rVV10", "program": "our DFT code", "energy_above_hull_meV_per_atom": 58, "magnetic_order": "none"}, "notes_on_the_results": {"notes": ["Part of Tl 6p lies far down, among the s bands, which pull its lower mark down to −14.7 eV, and can pull its centre too, which comes out at −5.19 eV, so neither is given as a value.", "Part of Y 4d lies far down, among the s bands, which pull its lower mark down to −14.6 eV, and can pull its centre too, which comes out at −4.42 eV, so neither is given as a value.", "Part of Sn 5p lies far down, among the s bands, which pull its lower mark down to −14.6 eV, and can pull its centre too, which comes out at −4.57 eV, so neither is given as a value.", "The remaining notes are on the crystal's structure and ground state.", "The crystal's relaxation moved far from the starting structure."]}, "run_times": {"this_property": ["Our DFT code, r²SCAN+rVV10 single point with density of states (12 atoms, 60 k-points, 540-point k-mesh for the density of states): 85 s on 16 vCPUs (Intel Xeon)."]}}